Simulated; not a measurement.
{"material": "Nb(110) on WSi-ended W₅Si₃(110) (W₅Si₃ structure)", "family": "metal films on ceramics with which they would react", "design": {"metal": "Nb(110)", "substrate": "W5Si3(110):WSi"}, "interface": "Nb(110) on WSi-ended W₅Si₃(110) (W₅Si₃ structure)", "metal_structure": "bcc", "model": "A clean film on a clean face, at 0 K. It is strained to a common cell with at least six of its atoms to a layer, and never to a smaller one or a multiple of that, even where the two lattices match, so it usually meets the face at many different sites. The work of adhesion is the work to part them, or twice the metal's surface energy if that is less. The contact angle follows from it by the Young–Dupré equation.", "method": "r²SCAN+rVV10 with PAW at 450 eV, in the DFT code. The learned potential PET-MAD searched for the face's reconstruction and the film's placing, and DFT relaxed the lowest that it found, with the ceramic's lower half held and the film's outer layers rigid. There is no dipole correction. Each material's crystal and surface energy, and an insulator's band edges, were calculated once beforehand, and aren't among this design's timed runs.", "check_against_measurements": {"summary": "This method failed its check. On 45 pairs that would react, changes in the work of adhesion were 1.3 J/m² from those of liquid drops, mostly read at second hand, where 0.45 was allowed and predicting none gives 0.94. Under half of the large changes had the right sign. The drops' works were divided by 0.78, for temperature. A real drop lies on the products of its reaction, while this film lies on the unreacted crystal. The angle was not scored, and the height and any barrier are unchecked.", "properties": {}}, "known_limit": "The work to part is the strained film's, while the metal's surface energy is the unstrained one. The contact angle, the cap on the work of adhesion and any interface energy therefore mix the two, and may be biased where the strain changes the film's area by over 5%, as it does in this cell. The size of that bias wasn't calculated.", "warnings": ["This face's ending names its highest atoms, or an ionic crystal's highest cation, which needn't make up its whole outer plane."], "work_of_adhesion_J_per_m2": 4.79, "work_to_part_J_per_m2": 4.79, "work_to_part_before_sides_relax_J_per_m2": 5.22, "work_to_part_by_PET_MAD_J_per_m2": 4.22, "given_back_as_sides_relax_J_per_m2": {"film": 0.23, "ceramic": 0.21}, "contact_angle_degrees": 21, "metal_surface_energy_J_per_m2": 2.48, "ceramic_surface_energy_mean_of_both_faces_J_per_m2": 2.75, "first_layer_above_highest_ceramic_atom_angstrom": 1.97, "first_layer_to_nearest_ceramic_atom": {"Nb–W": {"least_angstrom": 2.72, "mean_angstrom": 2.77, "film_atoms": 8, "film_atoms_near_the_least": 8, "near_means_within_angstrom": 0.35}, "Nb–Si": {"least_angstrom": 2.67, "mean_angstrom": 3.06, "film_atoms": 8, "film_atoms_near_the_least": 6, "near_means_within_angstrom": 0.35}}, "in_the_top_angstrom_of_a_cell_of_the_bare_face": "1 Si and 2 W", "area_angstrom2": 66.9, "film_principal_strains": [0.0579, 0.03], "angle_as_laid_between_film_shortest_in_plane_bond_and_face_shortest_repeat_degrees": 34.5, "k_mesh": [5, 2, 1], "crystals": ["W₅Si₃ is indexed in I4/mcm, with a = 9.601 Å, c = 4.930 Å, as DFT relaxed it. It started from the Materials Project's entry mp-31219, which PET-MAD relaxed first."], "structure_relaxed_by_PET_MAD": {"cell_angstrom": [[1.683, -4.634, 0.0], [12.762, 4.634, 0.0], [0.0, 0.0, 32.385]], "elements": ["W", "W", "W", "W", "Si", "Si", "W", "W", "W", "W", "Si", "Si", "Si", "Si", "W", "W", "W", "W", "W", "W", "W", "W", "Si", "Si", "W", "W", "W", "W", "Si", "Si", "Si", "Si", "W", "W", "W", "W", "Si", "Si", "W", "W", "W", "W", "Si", "Si", "Si", "Si", "W", "W", "W", "W", "W", "W", "W", "W", "Si", "Si", "W", "W", "W", "W", "Si", "Si", "Si", "Si", "Nb", "Nb", "Nb", "Nb", "Nb", "Nb", "Nb", "Nb", "Nb", "Nb", "Nb", "Nb", "Nb", "Nb", "Nb", "Nb", "Nb", "Nb", "Nb", "Nb", "Nb", "Nb", "Nb", "Nb", "Nb", "Nb", "Nb", "Nb", "Nb", "Nb", "Nb", "Nb"], "positions_angstrom": [[9.002, 0.908, 18.0], [3.629, -4.191, 17.998], [11.661, 1.87, 18.007], [6.285, -3.222, 18.007], [11.184, -0.979, 18.084], [4.095, -1.344, 18.084], [13.521, -0.236, 17.132], [6.361, -0.409, 17.129], [8.95, -1.923, 17.093], [1.77, -2.054, 17.095], [8.25, 0.402, 15.671], [2.729, -4.291, 15.669], [12.554, 1.978, 15.666], [5.356, 1.905, 15.668], [9.965, 2.403, 15.696], [4.476, -2.393, 15.714], [10.808, 0.076, 15.712], [3.646, -0.082, 15.693], [9.008, -1.959, 14.327], [1.796, -1.987, 14.326], [11.802, 4.31, 14.333], [6.279, -0.366, 14.335], [9.557, 3.516, 13.404], [4.051, -1.208, 13.404], [11.684, 1.644, 13.29], [4.477, 1.6, 13.29], [9.13, 0.715, 13.291], [3.606, -3.962, 13.291], [1.262, -3.475, 12.29], [6.802, 1.157, 12.291], [0.419, -1.157, 12.291], [7.643, -1.159, 12.29], [9.972, -1.624, 11.274], [2.75, -1.624, 11.274], [10.854, 3.941, 11.274], [5.314, -0.693, 11.274], [10.413, 1.159, 11.167], [3.19, 1.159, 11.167], [12.662, 1.975, 10.247], [7.122, -2.659, 10.247], [8.164, 0.342, 10.247], [0.942, 0.342, 10.247], [9.106, -1.939, 8.897], [1.884, -1.939, 8.897], [13.403, -0.378, 8.897], [6.18, -0.378, 8.897], [10.831, 0.008, 8.89], [3.608, 0.008, 8.89], [9.996, 2.309, 8.89], [4.456, -2.325, 8.89], [8.205, 0.357, 7.539], [2.666, -4.277, 7.539], [12.621, 1.96, 7.539], [7.081, -2.674, 7.539], [10.413, 1.159, 6.473], [4.873, -3.475, 6.473], [10.852, 3.94, 6.581], [5.313, -0.694, 6.581], [9.974, -1.622, 6.581], [2.752, -1.622, 6.581], [13.183, 3.476, 5.501], [7.643, -1.159, 5.501], [1.263, -3.476, 5.5], [6.803, 1.159, 5.5], [12.482, 0.234, 20.046], [14.794, -1.16, 19.886], [15.376, 2.033, 19.961], [17.882, 0.285, 20.247], [18.635, 3.175, 20.05], [21.197, 1.096, 19.884], [22.008, 3.654, 19.956], [11.73, -2.661, 20.244], [10.782, -0.168, 22.33], [13.257, -1.835, 22.322], [13.946, 1.13, 22.306], [16.3, -0.551, 22.315], [17.072, 2.396, 22.332], [19.586, 0.628, 22.323], [20.334, 3.43, 22.305], [22.743, 1.597, 22.314], [12.341, 0.539, 24.554], [14.778, -1.199, 24.554], [15.532, 1.698, 24.554], [17.969, -0.04, 24.554], [18.722, 2.856, 24.554], [21.159, 1.118, 24.554], [21.913, 4.015, 24.554], [11.588, -2.357, 24.554], [10.746, -0.04, 26.885], [13.183, -1.778, 26.885], [13.937, 1.118, 26.885], [16.373, -0.619, 26.885], [17.127, 2.277, 26.885], [19.564, 0.539, 26.885], [20.318, 3.436, 26.885], [22.754, 1.698, 26.885]]}, "structure_relaxed_by_DFT": {"cell_angstrom": [[1.683, -4.634, 0.0], [12.762, 4.634, 0.0], [0.0, 0.0, 32.385]], "elements": ["W", "W", "W", "W", "Si", "Si", "W", "W", "W", "W", "Si", "Si", "Si", "Si", "W", "W", "W", "W", "W", "W", "W", "W", "Si", "Si", "W", "W", "W", "W", "Si", "Si", "Si", "Si", "W", "W", "W", "W", "Si", "Si", "W", "W", "W", "W", "Si", "Si", "Si", "Si", "W", "W", "W", "W", "W", "W", "W", "W", "Si", "Si", "W", "W", "W", "W", "Si", "Si", "Si", "Si", "Nb", "Nb", "Nb", "Nb", "Nb", "Nb", "Nb", "Nb", "Nb", "Nb", "Nb", "Nb", "Nb", "Nb", "Nb", "Nb", "Nb", "Nb", "Nb", "Nb", "Nb", "Nb", "Nb", "Nb", "Nb", "Nb", "Nb", "Nb", "Nb", "Nb", "Nb", "Nb"], "positions_angstrom": [[9.024, 0.882, 17.923], [3.632, -4.158, 17.922], [11.654, 1.825, 17.938], [6.252, -3.199, 17.939], [11.184, -0.986, 18.025], [4.089, -1.343, 18.025], [13.569, -0.229, 17.13], [6.406, -0.392, 17.131], [8.907, -1.942, 17.092], [1.728, -2.068, 17.092], [8.259, 0.396, 15.633], [2.734, -4.278, 15.632], [12.545, 1.969, 15.639], [5.347, 1.902, 15.64], [9.962, 2.403, 15.657], [4.48, -2.386, 15.671], [10.812, 0.067, 15.672], [3.645, -0.089, 15.656], [9.012, -1.961, 14.326], [1.798, -1.985, 14.326], [11.798, 4.305, 14.331], [6.273, -0.369, 14.332], [9.553, 3.526, 13.383], [4.052, -1.213, 13.383], [11.691, 1.648, 13.286], [4.486, 1.601, 13.287], [9.119, 0.71, 13.284], [3.594, -3.964, 13.283], [1.261, -3.476, 12.286], [6.802, 1.156, 12.288], [0.419, -1.158, 12.288], [7.642, -1.16, 12.286], [9.972, -1.624, 11.274], [2.75, -1.624, 11.274], [10.854, 3.941, 11.274], [5.314, -0.693, 11.274], [10.413, 1.159, 11.167], [3.19, 1.159, 11.167], [12.662, 1.975, 10.247], [7.122, -2.659, 10.247], [8.164, 0.342, 10.247], [0.942, 0.342, 10.247], [9.106, -1.939, 8.897], [1.884, -1.939, 8.897], [13.403, -0.378, 8.897], [6.18, -0.378, 8.897], [10.831, 0.008, 8.89], [3.608, 0.008, 8.89], [9.996, 2.309, 8.89], [4.456, -2.325, 8.89], [8.205, 0.357, 7.539], [2.666, -4.277, 7.539], [12.621, 1.96, 7.539], [7.081, -2.674, 7.539], [10.413, 1.159, 6.473], [4.873, -3.475, 6.473], [10.852, 3.94, 6.581], [5.313, -0.694, 6.581], [9.974, -1.622, 6.581], [2.752, -1.622, 6.581], [13.183, 3.476, 5.501], [7.643, -1.159, 5.501], [1.263, -3.476, 5.5], [6.803, 1.159, 5.5], [12.493, 0.241, 19.998], [14.796, -1.181, 19.866], [15.383, 2.01, 19.928], [17.883, 0.282, 20.197], [18.647, 3.187, 19.997], [21.183, 1.121, 19.866], [21.998, 3.684, 19.927], [11.728, -2.655, 20.197], [10.785, -0.165, 22.232], [13.259, -1.843, 22.23], [13.947, 1.124, 22.212], [16.305, -0.552, 22.218], [17.077, 2.401, 22.231], [19.58, 0.641, 22.23], [20.33, 3.44, 22.211], [22.745, 1.605, 22.218], [12.344, 0.541, 24.404], [14.781, -1.197, 24.404], [15.535, 1.699, 24.404], [17.971, -0.038, 24.404], [18.725, 2.858, 24.404], [21.162, 1.12, 24.404], [21.916, 4.017, 24.404], [11.59, -2.356, 24.404], [10.749, -0.038, 26.735], [13.186, -1.776, 26.735], [13.939, 1.12, 26.735], [16.376, -0.618, 26.735], [17.13, 2.279, 26.735], [19.567, 0.541, 26.735], [20.32, 3.437, 26.735], [22.757, 1.699, 26.735]]}, "notes_on_the_results": {"warnings": ["By PET-MAD's energies of known phases, these two would react, by 0.35 eV an atom. This is their contact before any new phase has grown."]}, "run_times": ["search of a film's placings with PET-MAD (96 atoms): 59 s on 16 vCPUs (Intel Xeon).", "r²SCAN+rVV10 relaxation of a slab, 5 runs (32 to 96 atoms): 39 to 302 s each on 16 vCPUs (Intel Xeon)."]}